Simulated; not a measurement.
{"formula": "BeO", "space_group": "P6_3mc", "property": "a dopant's or impurity's charge states, levels and formation energy", "of": {"defect": "Ba on Be's site"}, "series": ["Guests on Be's site in BeO (P6_3mc)", "Ba on Be's site in different crystals"], "results": {"r²SCAN": {"method": {"name": "r²SCAN supercell at one k-point, searched from several starting structures in PBEsol, corrected for its size, and set against HSE06's band edges", "program": "VASP 6.6.1 for the supercells and the alignment of the band edges, and our DFT code for the host's permittivities, gap in HSE06 and competing phases, with our own scripts for the search, the relaxations and the size correction", "known_error": "As it's run here, against 16 measured levels of s and p elements on a site (12 in Si or Ge), this method was 0.09 eV off on average, or 7% of the gap (34% at worst), where guessing mid-gap is 31% off. That passed our mark. It gave no value for 2 more. The tests of the method as it's run here weren't blind: the calculation, and our rules for which values count, were refined after results on those cases had been seen, though nothing was fitted to them. Formation energies were checked only for 8 interstitial 3d metals in Si, and were 0.43 eV (16%) from measured ones on average, and mostly too low.", "formation_energies": "They are VASP's, and aren't shifted to our DFT code's, since no repeat in that code gave one. Only one of the host's elements is set by our DFT code's formation energy of the host. VASP's PAW files here are lighter, and on 247 binary compounds such files' formation energies differed from our DFT code's by 2% on average, but by up to 0.6 eV an ion in oxides."}, "values": {"stable_charges": null, "transition_levels": null, "formation_energy_with_fermi_level_at_valence_band_top_eV": null, "formation_energy_with_fermi_level_in_mid_gap_eV": null}}, "HSE06": {"method": {"name": "HSE06 supercell at one k-point, with the atoms relaxed from where r²SCAN left them after a search in PBEsol, and corrected for its size", "program": "Our DFT code, after the semilocal runs in VASP 6.6.1, with our own scripts for the search, the relaxations and the size correction", "known_error": "As it's run here, against 18 measured levels of s and p elements on a site (13 in Si or Ge), this method was 0.08 eV off on average, or 9% of the gap (36% at worst), and mostly too high, where guessing mid-gap is 32% off. That passed our mark. The tests of the method as it's run here weren't blind: the calculation, and our rules for which values count, were refined after results on those cases had been seen, though nothing was fitted to them."}, "values": {"stable_charges": null, "transition_levels": null}}, "DD-RSH-CAM": {"method": {"name": "DD-RSH-CAM supercell at one k-point, with the atoms relaxed from where r²SCAN left them after a search in PBEsol, and corrected for its size", "program": "Our DFT code, after the semilocal runs in VASP 6.6.1, with our own scripts for the search, the relaxations and the size correction", "known_error": "As it's run here, against 16 measured levels of s and p elements on a site (13 in Si or Ge), this method was 0.10 eV off on average, or 10% of the gap (42% at worst), and mostly too high, where guessing mid-gap is 31% off. That passed our mark. It gave no value for 2 more. The tests of the method as it's run here weren't blind: the calculation, and our rules for which values count, were refined after results on those cases had been seen, though nothing was fitted to them."}, "values": {"stable_charges": null, "transition_levels": null}}}, "explaining_quantities": {"about": "These are for the first supercell, and the charges that came out stable, except those whose energy is only an estimate. Each functional relaxes from the last one's structure, and stops once it's predicted to gain under 8 meV more (16 in r²SCAN, after its first step), so distances may be a few hundredths of an Å off its own minimum, or still the last one's. One k-point can split bonds that should be equal, by as much as 6% for a soft centre in a narrow gap, and so a splitting of that size doesn't show a real distortion. A guest's move off its site may be false too. Orbitals are Kohn–Sham ones at the supercell's one k-point, which misses the band edges, and count from that functional's own valence-band top with no correction for the cell's charge, so they aren't transition levels. The nearest atoms needn't all be bonded.", "host_band_edges_on_r²SCAN's_structure_with_the_mean_potentials_aligned": {"r²SCAN": {"valence_band_top_eV": 0.0, "conduction_band_bottom_eV": 8.57}, "HSE06": {"valence_band_top_eV": -0.89, "conduction_band_bottom_eV": 8.67}}, "r²SCAN": {"moments_and_shares": "within VASP's atomic spheres", "nearest_atoms_of_the_replaced_atom_Å": {"O": [1.64, 1.64, 1.64, 1.65]}, "by_charge": {"+1": {"is_settled": false, "nearest_atoms_Å": {"O": [2.16, 2.22, 2.22, 2.24]}, "guest_off_its_site_Å": 0.14, "largest_move_of_a_host_atom_Å": 0.65, "percent_of_the_trapped_carrier_on_the_guest": 14}, "0": {"is_settled": false, "nearest_atoms_Å": {"O": [2.24, 2.25, 2.26, 2.26, 2.77], "Be": [2.78, 2.79, 2.79, 2.81]}, "guest_off_its_site_Å": 0.12, "largest_move_of_a_host_atom_Å": 0.72, "the_cell's_moment_μB": 0, "highest_filled_orbital": {"eV": 0.8, "percent_on_the_guest": 12}, "lowest_empty_orbital": {"eV": 8.61, "percent_on_the_guest": 49}}, "-2": {"is_settled": false, "nearest_atoms_Å": {"O": [2.25, 2.26, 2.26, 2.28, 2.81], "Be": [2.57, 2.6, 2.81]}, "guest_off_its_site_Å": 0.02, "largest_move_of_a_host_atom_Å": 0.64, "the_cell's_moment_μB": 0, "highest_filled_orbital": {"eV": 5.85, "percent_on_the_guest": 8}, "lowest_empty_orbital": {"eV": 8.62, "percent_on_the_guest": 49}}}}, "HSE06": {"moments_and_shares": "Hirshfeld's and Voronoi's, in our DFT code", "nearest_atoms_of_the_replaced_atom_Å": {"O": [1.64, 1.64, 1.64, 1.65]}, "by_charge": {"+2": {"is_settled": false, "nearest_atoms_Å": {"O": [2.18, 2.21, 2.21, 2.22, 2.7]}, "guest_off_its_site_Å": 0.11, "largest_move_of_a_host_atom_Å": 0.61, "the_cell's_moment_μB": 2, "moment_on_the_guest_μB": 0.21, "highest_filled_orbital": {"eV": 0.25, "percent_on_the_guest": 9}, "lowest_empty_orbital": {"eV": 1.7, "percent_on_the_guest": 10}}, "+1": {"is_settled": false, "nearest_atoms_Å": {"O": [2.16, 2.22, 2.23, 2.23]}, "guest_off_its_site_Å": 0.16, "largest_move_of_a_host_atom_Å": 0.66, "the_cell's_moment_μB": 1, "moment_on_the_guest_μB": 0.13, "highest_filled_orbital": {"eV": 0.47}, "lowest_empty_orbital": {"eV": 2.07, "percent_on_the_guest": 14}}, "0": {"is_settled": false, "nearest_atoms_Å": {"O": [2.24, 2.25, 2.25, 2.25, 2.77], "Be": [2.78, 2.79, 2.79]}, "guest_off_its_site_Å": 0.13, "largest_move_of_a_host_atom_Å": 0.72, "the_cell's_moment_μB": 0, "highest_filled_orbital": {"eV": 0.74, "percent_on_the_guest": 12}, "lowest_empty_orbital": {"eV": 9.62, "percent_on_the_guest": 31}}, "-2": {"is_settled": false, "nearest_atoms_Å": {"O": [2.24, 2.25, 2.25, 2.26], "Be": [2.57, 2.6]}, "guest_off_its_site_Å": 0.02, "largest_move_of_a_host_atom_Å": 0.62, "the_cell's_moment_μB": 0, "highest_filled_orbital": {"eV": 6.12, "percent_on_the_guest": 7}, "lowest_empty_orbital": {"eV": 9.71, "percent_on_the_guest": 30}}}}, "DD-RSH-CAM": {"moments_and_shares": "Hirshfeld's and Voronoi's, in our DFT code", "nearest_atoms_of_the_replaced_atom_Å": {"O": [1.64, 1.64, 1.64, 1.65]}, "by_charge": {"+2": {"is_settled": false, "nearest_atoms_Å": {"O": [2.17, 2.21, 2.22, 2.22, 2.71]}, "guest_off_its_site_Å": 0.1, "largest_move_of_a_host_atom_Å": 0.61, "the_cell's_moment_μB": 2, "moment_on_the_guest_μB": 0.2, "highest_filled_orbital": {"eV": 0.21, "percent_on_the_guest": 10}, "lowest_empty_orbital": {"eV": 4.75, "percent_on_the_guest": 10}}, "+1": {"is_settled": false, "nearest_atoms_Å": {"O": [2.18, 2.22, 2.22, 2.25]}, "guest_off_its_site_Å": 0.12, "largest_move_of_a_host_atom_Å": 0.65, "the_cell's_moment_μB": 1, "moment_on_the_guest_μB": 0.11, "highest_filled_orbital": {"eV": 0.45, "percent_on_the_guest": 12}, "lowest_empty_orbital": {"eV": 5.07, "percent_on_the_guest": 13}}, "0": {"is_settled": false, "nearest_atoms_Å": {"O": [2.23, 2.24, 2.24, 2.25, 2.76], "Be": [2.79]}, "guest_off_its_site_Å": 0.11, "largest_move_of_a_host_atom_Å": 0.71, "the_cell's_moment_μB": 0, "highest_filled_orbital": {"eV": 0.72, "percent_on_the_guest": 13}, "lowest_empty_orbital": {"eV": 11.91, "percent_on_the_guest": 31}}, "-2": {"is_settled": false, "nearest_atoms_Å": {"O": [2.25, 2.25, 2.26, 2.26], "Be": [2.57, 2.6]}, "guest_off_its_site_Å": 0.03, "largest_move_of_a_host_atom_Å": 0.63, "the_cell's_moment_μB": 0, "highest_filled_orbital": {"eV": 6.64, "percent_on_the_guest": 7}, "lowest_empty_orbital": {"eV": 11.89, "percent_on_the_guest": 30}}, "-4": {"is_settled": false, "nearest_atoms_Å": {"O": [2.26, 2.26, 2.31, 2.31], "Be": [2.51, 2.56, 2.59, 2.8, 2.8, 2.82]}, "guest_off_its_site_Å": 0.04, "largest_move_of_a_host_atom_Å": 0.74, "the_cell's_moment_μB": 0, "highest_filled_orbital": {"eV": 6.88, "percent_on_the_guest": 9}, "lowest_empty_orbital": {"eV": 12.05, "percent_on_the_guest": 10}}}}}, "structure": {"host": {"relaxed_in": "r²SCAN", "relaxed_by": "our DFT code", "cell": {"a": 2.691, "c": 4.371}, "sites": [["Be", "2b", "1/3", "2/3", 0], ["O", "2b", "1/3", "2/3", 0.3777]], "starting_structure": "a measured one from the Crystallography Open Database"}, "defect_in_r²SCAN": {"supercell_vectors_Å": [[6.727, 6.991, 0.0], [-2.691, 9.321, 0.0], [4.036, 2.33, 8.741]], "the_16_nearest_atoms_from_the_guest_by_charge_Å": {"+1, not settled": [["O", -0.01, 0.0, 2.16], ["O", -1.77, -1.02, -0.86], ["O", 0.0, 2.04, -0.87], ["O", 1.78, -1.03, -0.88], ["O", 0.0, 0.0, -2.77], ["Be", 1.48, -0.86, 2.23], ["Be", -1.49, -0.85, 2.23], ["Be", -0.01, 1.71, 2.23], ["Be", 1.38, 2.45, -0.18], ["Be", -2.82, -0.03, -0.18], ["Be", 1.44, -2.43, -0.19], ["Be", -1.37, 2.48, -0.19], ["Be", -1.47, -2.42, -0.18], ["Be", 2.83, -0.06, -0.19], ["Be", -1.45, -0.84, -2.39], ["Be", 0.0, 1.68, -2.41]], "0, not settled": [["O", 1.79, -1.04, -0.87], ["O", -0.02, 0.01, 2.25], ["O", -1.82, -1.03, -0.84], ["O", -0.03, 2.09, -0.85], ["O", -0.02, 0.01, -2.77], ["Be", 1.39, -0.81, 2.26], ["Be", -1.43, -0.8, 2.26], ["Be", -0.02, 1.64, 2.26], ["Be", 1.42, -2.41, -0.15], ["Be", 2.81, -0.06, -0.15], ["Be", 1.36, 2.47, -0.16], ["Be", -2.84, -0.03, -0.16], ["Be", -1.49, -2.41, -0.15], ["Be", -1.38, 2.49, -0.15], ["Be", -1.47, -0.83, -2.37], ["Be", 1.44, -0.83, -2.39]], "-2, not settled": [["O", 1.82, -1.08, -0.77], ["O", -1.86, -1.1, -0.68], ["O", 0.01, 2.16, -0.67], ["O", -0.04, -0.01, 2.28], ["Be", -1.41, -0.42, -2.11], ["Be", -0.32, 1.47, -2.12], ["O", 0.17, -0.14, -2.8], ["Be", 2.81, -0.08, -0.05], ["Be", 1.43, -2.43, -0.05], ["Be", -2.82, -0.04, -0.02], ["Be", 1.38, 2.47, -0.04], ["Be", 1.36, -0.81, 2.35], ["Be", -1.38, 2.48, 0.0], ["Be", -0.02, 1.6, 2.35], ["Be", -1.49, -2.44, -0.04], ["Be", -1.42, -0.82, 2.36]]}}}, "notes": {"on all the methods": ["Charges from +2 to −4 were calculated, in a supercell of 104 atoms whose images lie 9.7 Å apart. There, at one mean-value k-point, away from Γ, VASP relaxed 28 defect structures with PBEsol, and then, with r²SCAN, the best at each charge that the defect held. A relaxation stops, often at its first step in the second functional, once it is predicted to gain under 4 meV more in the first or 8 meV in the second (16 after its first step), and that gain is counted. One that runs out of steps may have up to 50 meV left. The size correction (after Kumagai and Oba) uses a static permittivity of 6.7 to 7.5 by axis.", "An electron that might trap itself beside it wasn't sought.", "Only the nearest neighbours are listed, so longer bonds may be left out.", "Every value leaves out spin–orbit coupling, which in r²SCAN hardly changes the host's gap.", "The host was relaxed with its symmetry kept. On a coarser k-mesh that both codes took, VASP's gap with the supercell's PAW files differs from our DFT code's in HSE06 by +0.000 eV (+0.0%), and in DD-RSH-CAM by −0.006 eV (−0.1%).", "DD-RSH-CAM's share of exact exchange comes from the electronic permittivity in r²SCAN, and wasn't made self-consistent. Fitted to the screening in the random-phase approximation on r²SCAN's bands, its inverse range is 1.55 Å⁻¹.", "The search can miss a lower structure. In the quickest 59 settled defects of a random sample, twelve further random starting structures at each charge that they held lowered the least energy at some Fermi level by over 0.1 eV in 8, in r²SCAN's first supercell, and by up to 1.3 eV (26% of that gap). This record's search had no such random structures.", "To scale any error here, 0.1 eV is 1% of this crystal's gap in HSE06. The tests and other runs of ours that the methods' notes cite mostly used earlier builds of the programs."], "on r²SCAN": ["The band edges are HSE06's, by our DFT code, 9.6 eV apart, with the top placed by VASP. Aligned by the mean electrostatic potential, HSE06's valence-band top lies 0.89 eV below r²SCAN's, and its conduction-band bottom 0.10 eV above r²SCAN's, whose gap is 8.57 eV with the supercell's settings. Unless it is said below, a deep level stays put while those edges move, so its depth changes by that edge's shift.", "The defect's levels aren't settled, since at a charge of −1 a run didn't finish or didn't settle.", "The study goes on without counting those runs of the defect, so none of the numbers below is settled. As the Fermi level rises through the gap, the defect's charge goes from +1 to 0, then −2. (+1/0) lies 1.93 eV above the valence-band top and 7.64 eV below the conduction-band bottom: its hole traps itself on a single O (one with 1 Ba and 4 Be neighbours). That comes from the closed shell's own orbital, counted from the band edge, which avoids the self-interaction that spreads such a carrier. This level moves with that edge, so HSE06's shift is no part of its depth. This study doesn't try the perfect crystal, which may trap a hole as deeply by itself. (0/−2) lies 9.05 eV above the valence-band top and 0.51 eV below the conduction-band bottom. It takes more than one electron at once (negative U), and there the charge −1 lies 0.23 eV higher.", "At a charge of 0, it has 4 O at 2.25 Å, where Be had 4 O at 1.64 Å, and 4 O atoms have moved 0.6 to 0.7 Å away from the defect's site. At a charge of −2, it has 4 O at 2.25 to 2.28 Å and 2 Be at 2.57 to 2.60 Å, where Be had 4 O at 1.64 Å and 2 Be at 2.68 Å. At a charge of +1 the defect has the trapped hole. 60% of its orbital is on one O, with 14% on one Ba nearby. The O's 4 bonds to Be, of 1.63 to 1.92 Å, lengthen by between 0.08 and 0.24 Å, and its bond to Ba, of 2.25 Å, shortens by 0.08 Å.", "Formation energy, not settled: 8.49 eV with the Fermi level in mid-gap (6.56 eV at the valence-band top and 7.46 eV at the conduction-band bottom), under the conditions of growth that favour the defect most, with chemical potentials, counted from the elements at 0 K, of −4.63 eV for Ba and −4.85 eV for Be, in equilibrium with solid BaBe₂O₃ from our own calculations.", "At a charge of +1 the defect can capture an electron from the conduction-band bottom, which frees 7.64 eV. Its luminescence isn't settled, since its levels aren't, so these numbers are only for information. The atoms then move, by 1.0 amu^½ Å in mass-weighted distance, and give 1.13 eV to phonons, so the emission peaks at 6.51 eV. Of that relaxation, 0.41 eV is the correction for the cell's size, mostly for the ions' polarisation beyond it. The motion and its forces are only those within the cell. By the forces that set off that motion, the phonons' mean energy is 101 meV, and so the Huang–Rhys factor is 11. That makes the band 0.80 eV wide at half its height in the cold, and 0.81 eV at 300 K. The two states' parabolas cross 9.4 eV up, which is the classical barrier to capture without light. Any error in HSE06's gap passes into these energies.", "At a charge of −1 at least one starting structure didn't settle, or moved atoms too far out for this cell, and is left out.", "These further numbers aren't settled. A state at a charge of +2 isn't counted, since this method can't put a further, loosely held hole on the same footing as the trapped first one. If it is counted, then by r²SCAN's own states, at +2, +1, 0, −1, −2, −3 and −4, without the trapped one, (+2/+1) lies 0.53 eV above the valence-band top.", "The chemical potentials rest on energies at 0 K in r²SCAN, by our DFT code, of the elements, the host and any competing phases, each relaxed within its symmetry and searched for lower magnetic states in small cells. Those phases were picked from lists of known and predicted crystals by earlier calculations and learned potentials' estimates, so one may have been missed. Unmeasured cells that seem to be only the host with a little of the guest weren't counted.", "The formation energy depends only on the difference between the two chemical potentials, and other pairs may give the same.", "The potentials depend on a compound of which our lists have no measured structure. If it isn't really so stable, the defect would usually cost less.", "This Ba has its usual valence at a charge of 0, so at −2 the last electrons may be trapped on the host's atoms beside it."], "on HSE06": ["The defect's levels aren't settled, since at a charge of −1 a run didn't finish or didn't settle. The study goes on without counting those runs of the defect, so none of the numbers below is settled.", "Our DFT code then relaxed the perfect cell and eight of the defect's structures in HSE06, on the same lattice. The perfect cell's atoms hardly moved. The valence-band top and the gap of 9.56 eV are HSE06's by our DFT code for the crystal's own cell, whose atoms were relaxed likewise, but on a k-mesh and with its symmetry kept. That hardly changed the gap.", "At each structure's end our DFT code searched for a lower electronic state, with the net spin free. The atoms were held in that search, so it can miss a state that is lower only once they have moved. For the states that count it found none more than 0.03 eV lower.", "As the Fermi level rises through the gap, the defect's charge goes from +2 to +1, then 0, then −2. (+2/+1) lies 0.21 eV above the valence-band top and 9.36 eV below the conduction-band bottom. (+1/0) lies 1.10 eV above the valence-band top and 8.46 eV below the conduction-band bottom. (0/−2) lies 8.88 eV above the valence-band top and 0.69 eV below the conduction-band bottom. It takes more than one electron at once (negative U), and there the charge −1 lies 0.34 eV higher.", "Counting from the valence-band top, the study from r²SCAN's energies, in the same gap, has (+1/0) at 1.93 eV; (0/−2) at 9.05 eV. That study's energy at a charge of +1 isn't plain r²SCAN's, whose self-interaction tends to spread a carrier. The trapped hole's energy is taken from its orbital, as calculated in the same structure without that carrier.", "At a charge of 0, it has 4 O at 2.25 Å, where Be had 4 O at 1.64 Å, and 4 O atoms have moved 0.6 to 0.7 Å away from the defect's site. At a charge of +1, with one unpaired electron and 57% of the atoms' spin on one O, it has 4 O at 2.16 to 2.23 Å, where Be had 4 O at 1.64 Å. At a charge of +2, with two unpaired electrons and 63% of the atoms' spin on two O, it has 4 O at 2.18 to 2.22 Å, where Be had 4 O at 1.64 Å. At a charge of −2, it has 4 O at 2.25 Å and 2 Be at 2.57 to 2.60 Å, where Be had 4 O at 1.64 Å and 2 Be at 2.68 Å.", "The defect's own relaxation in HSE06 gained 0.21 eV at +2, 0.01 eV at +1, 0.01 eV at 0, 0.01 eV at −1, 0.01 eV at −2, 0.02 eV at −3 and 0.03 eV at −4. With self-interaction taken out, the study in r²SCAN traps a hole 1.93 eV from the valence-band top, at a charge of +1. Methods can differ by half an eV or more on such a carrier, even on one structure.", "At a charge of +1 the defect can capture an electron from the conduction-band bottom, which frees 8.46 eV. Its luminescence isn't settled, since its levels aren't, so these numbers are only for information. The atoms then move, by 1.1 amu^½ Å in mass-weighted distance, and give 1.10 eV to phonons, so the emission peaks at 7.36 eV. Of that relaxation, 0.38 eV is the correction for the cell's size, mostly for the ions' polarisation beyond it. The motion and its forces are only those within the cell. By the forces that set off that motion, the phonons' mean energy is 100 meV, and so the Huang–Rhys factor is 11. That makes the band 0.78 eV wide at half its height in the cold, and 0.80 eV at 300 K. The two states' parabolas cross 12.4 eV up, which is the classical barrier to capture without light. Any error in HSE06's gap passes into these energies.", "At a charge of −1 at least one starting structure didn't settle, or moved atoms too far out for this cell, and is left out. That near the valence-band top, and at so high a charge, (+2/+1) may not lie in the gap at all, given the error of the correction for the cell's size.", "This Ba has its usual valence at a charge of 0, so at −2 the last electrons may be trapped on the host's atoms beside it."], "on DD-RSH-CAM": ["The defect's levels aren't settled, since at a charge of −1 a run didn't finish or didn't settle. The study goes on without counting those runs of the defect, so none of the numbers below is settled.", "Our DFT code then relaxed the perfect cell and eight of the defect's structures in DD-RSH-CAM, on the same lattice. The perfect cell's atoms hardly moved. The valence-band top and the gap of 11.66 eV are DD-RSH-CAM's by our DFT code for the crystal's own cell, whose atoms were relaxed likewise, but on a k-mesh and with its symmetry kept. That narrowed the gap by 0.01 eV. DD-RSH-CAM's share of exact exchange falls from 100% at short range to 34% at long range, which is the inverse of the crystal's electronic permittivity, and is half way between at 0.3 Å.", "At each structure's end our DFT code searched for a lower electronic state, with the net spin free. The atoms were held in that search, so it can miss a state that is lower only once they have moved. For the states that count it found none more than 0.03 eV lower.", "As the Fermi level rises through the gap, the defect's charge goes from +2 to +1, then 0, then −2, then −4. (+2/+1) lies 1.72 eV above the valence-band top and 9.94 eV below the conduction-band bottom. (+1/0) lies 2.51 eV above the valence-band top and 9.15 eV below the conduction-band bottom. (0/−2) lies 10.37 eV above the valence-band top and 1.29 eV below the conduction-band bottom. It takes more than one electron at once (negative U), and there the charge −1 lies 0.37 eV higher. (−2/−4) lies 11.11 eV above the valence-band top and 0.56 eV below the conduction-band bottom. It takes more than one electron at once (negative U), and there the charge −3 lies 0.36 eV higher.", "Counting from the valence-band top, the study from r²SCAN's energies, in HSE06's gap of 9.6 eV, has (+1/0) at 1.93 eV; (0/−2) at 9.05 eV. That puts (+1/0) 7.64 eV and (0/−2) 0.51 eV below HSE06's conduction-band bottom. That study's energy at a charge of +1 isn't plain r²SCAN's, whose self-interaction tends to spread a carrier. The trapped hole's energy is taken from its orbital, as calculated in the same structure without that carrier.", "At a charge of 0, it has 4 O at 2.24 Å, where Be had 4 O at 1.64 Å, and 4 O atoms have moved 0.5 to 0.7 Å away from the defect's site. At a charge of +1, with one unpaired electron and 70% of the atoms' spin on one O, it has 4 O at 2.18 to 2.25 Å, where Be had 4 O at 1.64 Å. At a charge of +2, with two unpaired electrons and 73% of the atoms' spin on two O, it has 4 O at 2.17 to 2.22 Å, where Be had 4 O at 1.64 Å. At a charge of −2, it has 4 O at 2.25 Å and 2 Be at 2.57 to 2.60 Å, where Be had 4 O at 1.64 Å and 2 Be at 2.68 Å. At a charge of −4, it has 4 O at 2.26 to 2.31 Å and 3 Be at 2.51 to 2.59 Å, where Be had 4 O at 1.64 Å and 3 Be at 2.68 Å, and 2 Be atoms have moved 0.6 to 0.7 Å towards the defect's site.", "The defect's own relaxation in DD-RSH-CAM gained 0.51 eV at +2, 0.29 eV at +1, 0.02 eV at 0, 0.02 eV at −1, 0.03 eV at −2, 0.05 eV at −3 and 0.05 eV at −4. With self-interaction taken out, the study in r²SCAN traps a hole 1.93 eV from the valence-band top, at a charge of +1. Methods can differ by half an eV or more on such a carrier, even on one structure.", "At a charge of +1 the defect can capture an electron from the conduction-band bottom, which frees 9.15 eV. Its luminescence isn't settled, since its levels aren't, so these numbers are only for information. The atoms then move, by 1.1 amu^½ Å in mass-weighted distance, and give 1.33 eV to phonons, so the emission peaks at 7.82 eV. Of that relaxation, 0.39 eV is the correction for the cell's size, mostly for the ions' polarisation beyond it. The motion and its forces are only those within the cell. By the forces that set off that motion, the phonons' mean energy is 103 meV, and so the Huang–Rhys factor is 13. That makes the band 0.87 eV wide at half its height in the cold, and 0.89 eV at 300 K. The two states' parabolas cross 11.5 eV up, which is the classical barrier to capture without light. Any error in DD-RSH-CAM's gap passes into these energies.", "At a charge of −1 at least one starting structure didn't settle, or moved atoms too far out for this cell, and is left out.", "This Ba has its usual valence at a charge of 0, so at −2 and −4 the last electrons may be trapped on the host's atoms beside it."]}, "run_times": ["HSE06 single point, with a search for lower states, in our DFT code, 2 runs (104 atoms): 123 to 156 s each on 8 vCPUs (AMD EPYC, Intel Xeon).", "HSE06 relaxation, with a search for lower states, in our DFT code, 9 runs (104 atoms): 61 to 1,220 s each on 8 vCPUs (AMD EPYC, Intel Xeon).", "HSE06 band edges of the host in our DFT code, 2 runs (4 atoms): 5 to 6 s each on 16 vCPUs (AMD EPYC).", "HSE06 relaxation of the host's own cell in our DFT code (4 atoms): 7 s on 8 vCPUs (AMD EPYC).", "DD-RSH-CAM single point, with a search for lower states, in our DFT code, 2 runs (104 atoms): 230 to 253 s each on 8 vCPUs (AMD EPYC, Intel Xeon).", "DD-RSH-CAM relaxation, with a search for lower states, in our DFT code, 9 runs (104 atoms): 119 to 3,552 s each on 8 vCPUs (AMD EPYC, Intel Xeon).", "DD-RSH-CAM band edges of the host in our DFT code (4 atoms): 6 s on 16 vCPUs (AMD EPYC).", "DD-RSH-CAM relaxation of the host's own cell in our DFT code (4 atoms): 14 s on 8 vCPUs (AMD EPYC).", "DD-RSH-CAM band edges of the host in our DFT code (4 atoms): 28 s on 8 vCPUs (Intel Xeon)."]}